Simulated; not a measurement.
{"formula": "Y5Co2Cu", "space_group": "I4/mcm", "property": "orbital make-up of the electronic states", "method": {"name": "r²SCAN, with Löwdin's projections of the states", "program": "our DFT code", "known_error": "In our tests on 61 crystals, our DFT code and VASP agreed within 0.05 eV on a centre and 1 point on a share nine times in ten, but another choice of orbitals often changes a share by 10 to 60% of itself, and typically moves a centre by 0.1 eV, or by 0.3 for an early metal's d and 0.7 for a metal's p."}, "notes": ["Our DFT code projects the states on free atoms' orbitals, made orthogonal by Löwdin's method, and our own script averages over energy, so counts and shares are approximate.", "A shell's centre is the mean energy of the middle 80% of its filled states, over all its element's atoms, and its marks are the means around their 10% and 90% points. Its count includes its share of the bonds, so a formally empty shell has one too.", "Energies are from the Fermi level, and states are counted down to −12 eV, or −17 for Y 4d. A shell may have gaps between its marks, so its centre is a mean and needn't be a level. Weight in a distant band can pull a mark far out, and the centre too.", "Densities of states are of both spins, and are converged to about 5%, except beside narrow peaks and in dips. Those at the Fermi level are averaged over about 0.1 eV, so beside a steep edge they take in its tail.", "The rest of the states lies in shells that aren't named, such as most elements' outer s, or in no orbital, as between the atoms. Most metals' empty p shells aren't projected on, so their neighbours' counts and shares take in part of that weight.", "The d shell of Y is wide enough to take in part of the neighbours' states, so its weight in the filled states and at the Fermi level can be too high.", "The remaining notes are on the crystal's structure and ground state.", "r²SCAN puts the magnetic metals Cr, Fe and Co too low in energy beside many of their compounds, so one that has been made can seem unstable, most of all where that element is among its competing phases.", "r²SCAN can give a metal moments that are too large, or that the real one lacks, and can choose the wrong order."], "caution": "The crystal's structure or ground state is in some doubt; see the notes after the results.", "structure": {"cell": {"a": 7.291, "c": 14.166}, "sites": [["Y", "4c", 0, 0, 0], ["Y", "16l", 0.1736, 0.6736, 0.1411], ["Co", "8h", 0.3922, 0.8922, 0], ["Cu", "4a", 0, 0, 0.25]], "relaxed_in": "r²SCAN", "starting_structure": "a calculated one from the Alexandria database"}, "values": {"filled_shells": {"Y 4d": {"electrons_per_atom": 2.1, "centre_eV": -1.6, "lower_mark_eV": -3.4, "upper_mark_eV": -0.3}, "Co 3d": {"electrons_per_atom": 7.9, "centre_eV": -1.94, "lower_mark_eV": -3.2, "upper_mark_eV": -0.8}, "Cu 3d": {"electrons_per_atom": 9.7, "centre_eV": -3.08, "lower_mark_eV": -3.2, "upper_mark_eV": -2.8}}, "states_at_the_fermi_level_per_eV_per_atom": 0.87, "mean_states_per_eV_per_atom_in_ranges_from_the_fermi_level": {"−1.5 to 0 eV": 0.98, "−0.3 to 0 eV": 0.81, "0 to 0.3 eV": 0.92, "0 to 1.5 eV": 1.28}, "shares_at_the_fermi_level_percent": {"Y 4d": 68, "Co 3d": 13, "Cu 3d": 1, "the rest": 17}, "states_at_the_fermi_level_per_eV_per_atom_of_its_element": {"Y 4d": 0.96, "Co 3d": 0.46, "Cu 3d": 0.083}}, "ground_state": {"method": "r²SCAN", "program": "our DFT code", "energy_above_hull_meV_per_atom": 54, "magnetic_order": "antiferromagnetic"}, "notes_on_the_results": {"notes": ["Within 1.5 eV of the Fermi level the density of states, per eV and atom and averaged over about 0.1 eV, is highest (1.62) at +0.80 eV. Within 1.5 eV of the Fermi level it is lowest (0.67) at −1.40 eV.", "The remaining notes are on the crystal's structure and ground state.", "In its magnetic order, a distortion strains the crystal by up to 0.4%, which is averaged out in the structure that is given."]}, "run_times": {"this_property": ["Our DFT code, r²SCAN single point with density of states (32 atoms, 100 k-points, 448-point k-mesh for the density of states, spin-polarised): 8.7 min on 16 vCPUs (AMD EPYC)."]}}